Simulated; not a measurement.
{"formula": "Sr3Ga2Sb4", "space_group": "C2/c", "property": "Bader charges", "method": {"name": "r²SCAN+rVV10, with Bader's analysis of the density", "program": "our DFT code", "known_error": "In our tests on over 100 crystals, our DFT code's and VASP's mean charges of an element differed by 0.01 e in the median, and by about 0.3 e at most, in perchlorates, where our DFT code's match a calculation with all the electrons."}, "notes": ["Sites are numbered by element in the order of the structure's list, and are given only where an element's atoms differ by 0.05 e or more.", "A Bader charge is not an oxidation state: in a salt it's usually smaller, and in an alloy it also counts how the atoms share the space.", "Our own script averages the atoms' charges, and gives any maximum of the density on a bond between two like atoms of a non-metal or metalloid to those atoms.", "The values leave out spin–orbit coupling."], "caution": "The crystal's structure or ground state is in some doubt; see the notes after the results.", "values": {"mean_charges_e": {"Sr": 1.42, "Ga": 0.33, "Sb": -1.23}, "charges_of_unlike_sites_e": {"Sb1": -1.3, "Sb2": -1.16}, "mean_basin_volumes_Å3": {"Sr": 21.5, "Ga": 20.2, "Sb": 46.4}}, "structure": {"cell": {"a": 14.378, "b": 11.261, "c": 7.182, "beta": 91.87}, "sites": [["Sr", "4e", 0, 0.103, 0.25], ["Sr", "8f", 0.1221, 0.3758, 0.9815], ["Ga", "8f", 0.204, 0.1182, 0.5832], ["Sb", "8f", 0.1161, 0.3259, 0.4834], ["Sb", "8f", 0.1536, 0.0887, 0.9312]], "relaxed_in": "r²SCAN+rVV10", "starting_structure": "a calculated one from the Alexandria database"}, "ground_state": {"method": "r²SCAN+rVV10", "program": "our DFT code", "energy_above_hull_meV_per_atom": 37, "magnetic_order": "none"}, "notes_on_the_results": {"notes": ["The remaining notes are on the crystal's structure and ground state.", "In r²SCAN+rVV10, a gap as narrow as this crystal's is often half the real one, or less."]}, "run_times": {"this_property": ["Our DFT code, r²SCAN+rVV10 single point with Bader charges (18 atoms, 64 k-points): 23 s on 16 vCPUs (AMD EPYC)."]}}